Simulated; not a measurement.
{"formula": "ErMn2Si2", "space_group": "I4/mmm", "property": "surface energy and work function", "of": {"face": "(1 0 3)", "termination": "Mn, with Si at 0.26 Å beneath it as cut"}, "method": {"name": "r²SCAN on a slab", "program": "our DFT code", "known_error": "In our r²SCAN tests on four faces of Fe and Ni, work functions were 0.25 to 1.0 eV too low, and Fe's mean surface energy matched measurement; other magnets' are untested."}, "notes": ["The slab was started in the crystal's magnetic order, and no other was tried at the face.", "The surface stress is rough: in our test on one face of a metal, it went from 0.8 to 1.9 N/m with the mesh and the thickness.", "The moments are sizes, for each element's outermost atoms, however deep those lie. Each is within a sphere whose radius is about 0.4 of its atom's shortest bond, so a change in that bond at the face changes the value by that alone.", "The slab is bare and stoichiometric. A learned potential (PET-OMat) chose its cut and starting positions, from which r²SCAN relaxed it. A reconstruction may have been missed, and no other thickness was tried.", "The remaining notes are on the crystal's structure and ground state.", "Er is calculated as trivalent, with its 4f electrons held in the core, so their moment and levels are left out. Its PAW file is pslibrary's, regenerated with an added f projector that was set by agreement with VASP.", "r²SCAN can give a metal moments that are too large, or that the real one lacks, and can choose the wrong order."], "values": {"surface_energy_J_per_m2": 1.61, "work_function_eV": 3.86, "tensile_surface_stress_averaged_over_directions_N_per_m": -0.5, "outer_atoms_move_out_from_slab_middle_A": {"Mn": -0.07}, "moment_within_spheres_of_topmost_atoms_μB": {"Mn": 3.53}, "their_moment_within_spheres_in_the_crystal_μB": {"Mn": 2.35}}, "structure": {"cell": {"a": 3.855, "c": 10.426}, "sites": [["Er", "2a", 0, 0, 0], ["Mn", "4d", 0, 0.5, 0.25], ["Si", "4e", 0, 0, 0.3832]], "relaxed_in": "r²SCAN", "starting_structure": "a calculated one from the Materials Project", "slab": {"atoms": 40, "thickness_A": 10.3, "surface_cell": {"a": 3.85, "b": 15.57, "gamma": 90.0}}}, "ground_state": {"method": "r²SCAN", "program": "our DFT code", "energy_above_hull_meV_per_atom": 0, "magnetic_order_without_4f_moments": "antiferromagnetic"}, "notes_on_the_results": {"notes": ["The cut breaks 20.0 Er–Mn (3.24 Å), 13.3 Er–Si (2.99 Å), 6.7 Mn–Mn (2.73 Å), 6.7 Mn–Si (2.38 Å) and 3.3 Si–Si (2.43 Å) bonds per nm², for the two new faces together."]}, "run_times": {"this_property": ["The learned potential PET-OMat, first guess at the structure, which DFT may not use (10 atoms): 7 s on 4 vCPUs (Intel Xeon).", "The learned potential PET-OMat, screening and relaxations of candidate slabs, 3 runs (at most 96 atoms): from 35 s (1 face) to 2.5 min (13 faces) on 16 vCPUs (AMD EPYC), summing to 4.1 min.", "Our DFT code, r²SCAN relaxation in a fixed cell, 2 runs (spin-polarised, cell with vacuum, 5 steps): 48 s (10 atoms, 100 k-points) and 4.0 min (20 atoms, 50 k-points) on 4 vCPUs (Intel Xeon).", "Our DFT code, r²SCAN relaxation in a fixed cell, 2 runs (30 atoms, 40 k-points, spin-polarised, cell with vacuum, 5 steps): 1.7 to 2.9 min each on 16 vCPUs.", "Our DFT code, r²SCAN relaxation in a fixed cell (40 atoms, 30 k-points, spin-polarised, cell with vacuum, 5 steps): 7 s on one H100 GPU.", "Our DFT code, r²SCAN single point, 5 runs (spin-polarised): from 52 s (10 atoms, 1,575 k-points) to 6.0 min (20 atoms, 120 k-points, cell with vacuum) on 4 vCPUs (Intel Xeon), summing to 14 min.", "Our DFT code, r²SCAN single point, 4 runs (spin-polarised): from 46 s (10 atoms, 1,350 k-points) to 2.5 min (30 atoms, 75 k-points, cell with vacuum) on 16 vCPUs (Intel Xeon), summing to 6.5 min.", "Together these used 5.4 vCPU-hours and 7 s of an H100.", "These runs were for 5 cuts of its faces together."]}}